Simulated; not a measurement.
{"formula": "GdScO2", "space_group": "R-3m", "property": "band gap and magnetic moments under pressure", "method": {"name": "r²SCAN, from cells of slightly less and more volume with the shape and atoms relaxed, at 0 K", "program": "dft", "known_error": "In our tests of r²SCAN on nine mostly stiff crystals without moments, the gap's dE/d ln V was on average 1.0 eV from the measured one and its dE/dP 7 meV per GPa, though a soft crystal's error per GPa can be many times that, and those tests say nothing of a magnet's slopes."}, "notes": ["The remaining notes are on the crystal's structure and ground state.", "r²SCAN can choose the wrong magnetic order, or give one to a crystal that really has none."], "caution": "Some of these results are doubtful; see the notes after them.", "structure": {"cell": {"a": 3.629, "c": 18.304}, "sites": [["Gd", "3a", 0, 0, 0], ["Sc", "3b", 0, 0, 0.5], ["O", "6c", 0, 0, 0.3902]], "relaxed_in": "r²SCAN", "starting_structure": "a calculated one from the Alexandria database"}, "values": {"gap_slope_with_pressure_meV_per_GPa": 0.7, "gap_slope_with_log_volume_eV": -0.09, "least_direct_gap_slope_with_log_volume_eV": -0.36, "log_moment_slope_with_log_volume": 0.02, "hydrostatic_bulk_modulus_GPa": 117}, "ground_state": {"method": "r²SCAN", "program": "dft", "energy_above_hull_meV_per_atom": 101, "band_gap_eV": 0.5, "magnetic_order": "antiferromagnetic"}, "notes_on_the_results": {"notes": ["With 2% less and more volume (steps of 0.02 in ln V), and the shape and atoms relaxed, in the same magnetic order, the pressure changes by +2.43 and −2.24 GPa, which is a bulk modulus of 117 GPa. Each 1% of volume changes a by 0.42% and c by 0.15%.", "The r²SCAN gap changes by +1 meV when squeezed and by −2 meV when stretched, so dE/d ln V is −0.09 eV and dE/dP is 0.7 meV per GPa.", "The least direct gap changes by +7 meV when squeezed and by −8 meV when stretched, so its dE/d ln V is −0.36 eV and its dE/dP is 3.1 meV per GPa.", "The integral of the spin density's size, which is 1.93 μB per atom, changes by −0.05% when squeezed and by +0.04% when stretched, so d ln m/d ln V is 0.02.", "A slope of under 1 eV in the volume is within the method's error, so even its sign is unsure.", "The remaining notes are on the crystal's structure and ground state.", "In r²SCAN, a gap as narrow as this crystal's is often half the real one, or less."]}, "run_times": {"this_property": ["r²SCAN relaxation in a fixed cell, 5 runs (8 atoms, 289 k-points, spin-polarised): from 10 s (2 steps) to 18 s (3 steps) on 16 vCPUs (AMD EPYC), summing to 73 s.", "r²SCAN single point with band energies, 3 runs (8 atoms, 289 k-points, bands at 24 k-points, spin-polarised): 26 to 27 s each on 4 vCPUs (AMD EPYC), summing to 80 s.", "Together these used 25 vCPU-minutes."]}}